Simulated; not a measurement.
{"formula": "Cd3BeS4", "space_group": "I-42m", "property": "barrier to an atom's migration", "of": {"atom": "S", "mechanism": "interstitial", "path": "the easiest that leads in all three directions"}, "method": {"name": "r²SCAN in a supercell, on paths from nudged elastic bands in the learned potential PET-MAD", "program": "The DFT code, with UPET 0.3.1 and ASE 3.30 for the paths", "known_error": "For insulators' own interstitials we have compared only four barriers with measurements, and plain r²SCAN was 0.2 to 0.4 eV too low for F in three fluorites, and 0.06 for Ag in AgBr."}, "notes": ["The barrier is the least energy, above the lowest form of one isolated interstitial, at which the hops that were found join into one network in three directions. The energy to make the interstitial, its binding to other defects, and zero-point motion are left out.", "The supercell has 64 atoms and repeats every 11.3 Å, with the crystal's lattice held. The supercell is neutral, but its interstitial may pass charge to the crystal's bands, and a real one may be charged.", "The potential's own figures, the hops' lengths, the neighbours at the saddle and the size corrections come from structures that the learned potential PET-MAD relaxed and DFT didn't. The potential was trained on r²SCAN.", "Each energy has its own size correction, for the strain between the defect and its periodic copies, which the potential finds in a cell of 320 atoms.", "For such a defect a potential can be much farther from DFT than for a simple ion in a salt.", "The search follows a limited number of forms and hops, and can miss a lower path.", "Fixed settings of the search for hops, unless a run says otherwise: BFGS relaxes the defect's forms to 0.015 eV/Å or for 150 steps, whichever comes first. Each hop is first relaxed halfway along, in up to 5 of the roomiest ways past the atoms in between. Only hops that may bear on a barrier, and a few more, get a band, by one of those ways. Another way gets one only if its middle lies below that band's top, so a lower way can be missed. A band starts with 5 to 9 images between its ends, and has springs of 1 eV/Å² and the improved tangent. FIRE moves it to 0.3 eV/Å or for 25 steps, and then, with its top image climbing and looser limits for the others, to 0.04 eV/Å or for 80 steps. A band that passes a resting place is split there. A top image that hasn't settled is then moved on its own, by BFGS. A hop is given up if its ends relax to other places, if over 0.12 eV/Å is left on its top image, or if an atom jumps over 2.2 Å between images. In a larger cell BFGS relaxes each form and saddle to 0.01 eV/Å or for 110 steps, with a saddle kept from moving along its unstable mode, or along its band if none is found. It counts as lost there if its fastest atom's distance to one of its 4 nearest neighbours changes by over 0.3 Å. Any band still running 120 minutes into the search is stopped, and so is any relaxation at 180 minutes.", "Fixed settings of the denser bands in PET-MAD: up to 12 hops that still have no saddle, and may decide the easiest path or the barrier that was asked for, get such bands from two starts, and keep the lower. Those have 7 to 35 images between their ends, whatever number the run has set, and springs of 5 eV/Å². FIRE moves them whole for up to 250 steps, and only then do their top images climb, by BFGS. They are given up 220 minutes into the search, and in this potential the search's other two limits on time are 180 minutes longer than usual.", "Fixed settings of DFT's correction of a hop: it takes up to 10 quasi-Newton steps, which start from the potential's force constants and move no atom over 0.2 Å. They end once the next is predicted to change the energy by under 0.02 eV, or 0.06 after the last that is allowed, and that change is added. A saddle whose first forces reach 0.15 eV/Å (rms) is also tested by a step off it, if any step is left.", "The remaining notes are on the crystal's structure and ground state.", "The gap in r²SCAN is typically 20 to 30% too narrow, by our tests."], "values": {"barrier_in_all_three_directions_eV": 0.76, "hops_calculated_in_DFT": [{"between": "form B and form D", "atoms_move_by_Å": [1.91, 1.16, 0.76], "saddle_above_the_lowest_form_eV": 0.76}], "neighbours_of_the_atom_that_moves_farthest": {"at_the_limiting_saddle": "1 Cd at 2.39 Å, 2 more Cd at 2.85 to 2.90 Å and 1 Be at 3.28 Å", "nearest_other_atom_there": "S at 2.41 Å", "nearest_Cd_there_had_they_not_moved": "1.66 Å"}, "size_correction_in_the_barrier_eV": 0.02, "by_the_learned_potential_alone": {"barrier_in_all_three_directions_eV": 0.81, "energies_along_the_limiting_hop_without_size_correction_eV": [0.15, 0.24, 0.55, 0.79, 0.52, 0.39, 0.35], "limiting_hop_bows_by_Å": 0.2}}, "structure": {"cell": {"a": 5.634, "c": 11.119}, "sites": [["Cd", "2a", 0, 0, 0], ["Cd", "4d", 0, 0.5, 0.25], ["Be", "2b", 0, 0, 0.5], ["S", "8i", 0.2186, 0.2186, 0.3887]], "relaxed_in": "r²SCAN", "starting_structure": "a calculated one from the Alexandria database"}, "ground_state": {"method": "r²SCAN", "program": "dft", "energy_above_hull_meV_per_atom": 32, "magnetic_order": "none"}, "notes_on_the_results": {"notes": ["As the potential relaxes it, without DFT, the interstitial can rest in several forms. Form A is a pair of S atoms 2.13 Å apart, in place of one on a site of S. Form B, which is 0.15 eV higher, is a pair of S atoms 2.12 Å apart, in place of one on a site of S. Form C, which is 0.31 eV higher, is a pair of S atoms 2.06 Å apart, in place of one on a site of S. Form D, which is 0.32 eV higher, is a pair of S atoms 2.08 Å apart, in place of one on a site of S.", "For the interstitial and the saddle, DFT's energy is that of a structure which the potential relaxed and DFT didn't, since DFT's forces on it were already small. The path also needs 4 other kinds of hop, with lower saddles, which this calculation left to the potential.", "The interstitial and the saddle were both started with a spin, and ended with none.", "On the potential's interstitial and saddle, r²SCAN found forces of 0.05 eV/Å (rms), for which the change from relaxing, under 0.02 eV, was only estimated.", "Of 40 candidate hops, the potential has a finished band for 25. The search dropped 12 of the 40 beforehand, for lying over about 5 eV halfway or for sliding to another resting place. With no correction for the cell's size, it has the limiting hop's top at 0.79 eV. The lowest hops that this calculation left to the potential are one from form A to form C, of 1.12 Å, with its top at 0.32 eV; one from form B to form B, of 1.52 Å along ⟨110⟩, at 0.40 eV; one from form D to form D, of 0.98 Å along ⟨110⟩, at 0.41 eV. Those with no finished band include one from form A to form D, in which 3 atoms move, by 2.10, 1.14 and 0.76 Å, whose roughly relaxed middle lies at 0.90 eV.", "The easiest path, which crosses the crystal in the ab plane, takes 0.46 eV, by a calculation that rests partly on structures which only the potential relaxed.", "In the supercell the potential has 0.54 eV for the saddle that limits its own easiest path, and on the same structures, with no atom moved, a second potential, PET-OMat, has 0.49 eV."]}, "run_times": {"this_property": ["The learned potential PET-MAD, relaxations and nudged elastic bands for an interstitial's hops, then single points of the smaller cell in PET-OMat (65 atoms, at least 25 paths, minima and saddles relaxed again with 321 atoms): 67 min on 16 vCPUs (AMD EPYC).", "The learned potential PET-MAD, finite-difference Hessian to precondition DFT's steps, 2 runs (65 atoms): 46 to 51 s each on 4 vCPUs (AMD EPYC).", "r²SCAN single point, 2 runs (65 atoms, 1 k-point, spin-polarised): 27 to 36 s each on 16 vCPUs (Intel Xeon).", "Together these used 18 vCPU-hours."]}}